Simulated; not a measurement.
{"series": "Metals at charge 0 in phosphosilicate glass with one P to eight Si", "what_changes": "the metal", "about": "These values are gathered from the members' own records, and the series may have further members that aren't given here. A pair of members is compared in the methods that have both. The methods disagree on it if two put it in opposite orders, each by more than any stated margin, and it's otherwise too close to tell if one is within that margin. Signs are counted likewise. A percentage is null where the mean size is within the margin. Agreement between methods doesn't show that they're right.", "quantities": [{"quantity": "the barrier to moving 10 Å from the lowest site, in eV", "methods_and_checks": ["Plane-wave PAW DFT, at Γ, as means over one to four periodic amorphous cells. The cells were quenched by a learned potential, or built by bond switching with an assumed chemistry and annealed by one, and then relaxed by DFT. r²SCAN found the structures. The other methods are single points at its lowest sites and its one or two highest tops, and may themselves prefer others. DD-PBE0 is PBE0 with 1/ε∞ of exact exchange. The guest is one added atom, and a charge is the whole cell's. The barriers missed their check, as singly charged ions' barriers in SiO₂ and As₂Se₃ were about a quarter too low, and most other films and charges are unchecked. Cells scatter by about 20%, and barriers over 2.8 eV are usually too high, as lower chains are missed."], "members": [{"member": "Be", "note": "Some have doubts on their state or path.", "r²SCAN": 3.35, "r²SCAN+rVV10": 3.31, "PBEsol": 2.97, "HSE06": 3.42, "DD-PBE0": 3.76}, {"member": "Mg", "note": "Some have doubts on their state or path.", "r²SCAN": 2.97, "r²SCAN+rVV10": 2.93, "PBEsol": 2.59, "DD-PBE0": 3.21}, {"member": "Al", "note": "Some have doubts on their state or path.", "r²SCAN": 5.59, "r²SCAN+rVV10": 5.52, "PBEsol": 4.83, "HSE06": 5.52, "DD-PBE0": 5.87}, {"member": "Ca", "note": "Some have doubts on their state or path.", "PBEsol": 2.46, "HSE06": 2.67, "DD-PBE0": 2.84}, {"member": "Ti", "note": "Some have doubts on their state or path.", "r²SCAN": 4.47, "r²SCAN+rVV10": 4.46, "PBEsol": 4.45, "HSE06": 3.98, "DD-PBE0": 3.67}, {"member": "Mn", "note": "Some have doubts on their state or path.", "r²SCAN": 2.89, "r²SCAN+rVV10": 2.86, "PBEsol": 2.51, "HSE06": 2.83, "DD-PBE0": 2.96}, {"member": "Fe", "r²SCAN": 3.0, "r²SCAN+rVV10": 2.98, "PBEsol": 2.7, "HSE06": 3.31, "DD-PBE0": 3.75}, {"member": "Co", "note": "Some have doubts on their state or path.", "r²SCAN": 2.31, "r²SCAN+rVV10": 2.32, "PBEsol": 2.08, "HSE06": 2.55}, {"member": "Ni", "note": "Some have doubts on their state or path.", "PBEsol": 1.91, "HSE06": 2.09, "DD-PBE0": 2.24}, {"member": "Cu", "note": "Some have doubts on their state or path.", "r²SCAN": 1.18, "r²SCAN+rVV10": 1.17, "PBEsol": 1.07, "HSE06": 1.01, "DD-PBE0": 1.07}, {"member": "Zn", "r²SCAN": 1.78, "r²SCAN+rVV10": 1.77, "PBEsol": 1.57, "DD-PBE0": 2.18}, {"member": "Ge", "note": "Some have doubts on their state or path.", "r²SCAN": 2.46, "r²SCAN+rVV10": 2.45, "PBEsol": 2.26, "DD-PBE0": 2.67}, {"member": "Nb", "note": "Some have doubts on their state or path.", "r²SCAN": 3.94, "HSE06": 3.87}, {"member": "Mo", "note": "Some have doubts on their state or path.", "r²SCAN": 3.75, "HSE06": 3.54, "DD-PBE0": 3.69}, {"member": "Ru", "r²SCAN": 1.98, "r²SCAN+rVV10": 1.97, "PBEsol": 2.2, "HSE06": 1.91, "DD-PBE0": 1.82}, {"member": "Rh", "r²SCAN+rVV10": 1.57, "HSE06": 1.51, "DD-PBE0": 1.57}, {"member": "Pd", "note": "Some have doubts on their state or path.", "r²SCAN": 0.97, "r²SCAN+rVV10": 0.98, "PBEsol": 1.19, "HSE06": 0.86, "DD-PBE0": 0.8}, {"member": "Ag", "r²SCAN": 0.92, "r²SCAN+rVV10": 0.89, "PBEsol": 0.71, "HSE06": 1.11, "DD-PBE0": 1.18}, {"member": "Cd", "note": "Some have doubts on their state or path.", "r²SCAN": 1.71, "r²SCAN+rVV10": 1.67, "PBEsol": 1.47, "DD-PBE0": 1.89}, {"member": "Sn", "note": "Some have doubts on their state or path.", "PBEsol": 3.0, "HSE06": 3.21, "DD-PBE0": 3.36}, {"member": "Sb", "note": "Some have doubts on their state or path.", "PBEsol": 1.8, "HSE06": 2.04, "DD-PBE0": 2.16}, {"member": "Hf", "note": "Some have doubts on their state or path.", "r²SCAN": 6.2, "PBEsol": 5.51, "HSE06": 6.3, "DD-PBE0": 6.77}, {"member": "Ta", "note": "Some have doubts on their state or path.", "r²SCAN": 4.8, "r²SCAN+rVV10": 4.8, "PBEsol": 4.33, "HSE06": 4.76, "DD-PBE0": 5.12}, {"member": "W", "note": "Some have doubts on their state or path.", "r²SCAN": 4.81, "r²SCAN+rVV10": 4.8, "PBEsol": 4.33, "HSE06": 4.6, "DD-PBE0": 4.75}, {"member": "Re", "note": "Some have doubts on their state or path.", "r²SCAN": 3.83, "PBEsol": 3.59, "HSE06": 3.73, "DD-PBE0": 3.84}, {"member": "Os", "r²SCAN": 2.83, "PBEsol": 2.69, "HSE06": 2.89, "DD-PBE0": 3.09}, {"member": "Ir", "note": "Some have doubts on their state or path.", "PBEsol": 2.65, "DD-PBE0": 2.92}, {"member": "Pt", "r²SCAN": 1.97, "r²SCAN+rVV10": 1.98, "PBEsol": 1.98, "HSE06": 1.97, "DD-PBE0": 2.09}, {"member": "Pb", "note": "Some have doubts on their state or path.", "r²SCAN": 2.86, "r²SCAN+rVV10": 2.83, "HSE06": 2.88}]}]}